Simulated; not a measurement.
{"formula": "GeSiSe3", "space_group": "C2/m", "property": "self-trapping of a carrier as a small polaron", "of": {"carrier": "electron"}, "method": {"name": "r²SCAN+rVV10 supercell at one k-point, searched from several distortions in PBEsol, with the carrier's self-interaction avoided by taking its energy from an orbital of the distorted, neutral cell and its forces from a run with a twentieth of it, and corrected for the cell's size", "program": "VASP 6.6.1, with our DFT code for the permittivities, and pydefect 0.10.1 for the correction", "known_error": "In 34 cases in oxides and halides, of which only three were free holes, it agreed with measurement on whether a carrier traps itself."}, "notes": ["A starting distortion around a single atom was calculated for Ge, and for no other element."], "caution": "The crystal's structure or ground state is in some doubt; see the notes after the results.", "structure": {"cell": {"a": 11.943, "b": 3.627, "c": 11.646, "beta": 91.08}, "sites": [["Ge", "4i", 0.101, 0, 0.1245], ["Si", "4i", 0.3911, 0, 0.296], ["Se", "4i", 0.1478, 0, 0.5868], ["Se", "4i", 0.312, 0, 0.1205], ["Se", "4i", 0.4155, 0, 0.7193]], "relaxed_in": "r²SCAN+rVV10", "starting_structure": "a calculated one from the Alexandria database"}, "values": {"trapping_energy_eV": 0.0}, "ground_state": {"method": "r²SCAN+rVV10", "program": "our DFT code", "energy_above_hull_meV_per_atom": 63, "magnetic_order": "none"}, "notes_on_the_results": {"notes": ["The supercell has 50 atoms, and its images lie 10.9 Å apart. In that cell, at one mean-value k-point, away from Γ, VASP relaxed three starting distortions with PBEsol, in which none bound the electron, and then the likeliest of them with r²SCAN+rVV10. In r²SCAN+rVV10, at that k-point, the undistorted cell's lowest empty orbital is 45% on Se, 44% on Ge and 11% on Si, counting only what lies within spheres about the atoms, which would miss much of it if it is s-like. The electron's level is the energy of the lowest empty orbital of the distorted, neutral cell.", "A localised electron is only metastable, and costs 0.28 eV more than a free one at the conduction-band bottom. So the trapping energy is given as 0. Its level lies 0.50 eV below that edge, and the distortion costs 0.78 eV.", "The carrier is shared by two Ge, which close from 3.63 to 2.80 Å and hold 25% of its orbital each. Two other bonds of 2.58 Å, each between one Ge and one Se, lengthen by 0.38 Å.", "These energies already include pydefect's correction for the cell's small size, mostly for the ions' polarisation beyond it. It lowers the electron's energy by 0.05 eV and deepens its level by 0.12 eV, but those parts depend on the supercell, and only the totals belong to the crystal. The correction uses a high-frequency permittivity of 6.3 to 8.1 by axis, and a static permittivity of 7.3 to 11.8 by axis.", "The remaining notes are on the crystal's structure and ground state.", "At its size, the gap in r²SCAN+rVV10 is typically 20 to 40% too narrow, by our tests, and can be under half the real one."]}, "run_times": {"this_property": ["Our DFT code, r²SCAN single point, 2 runs (10 atoms): 9 s (48 k-points) and 18 s (160 k-points) on 4 vCPUs (Intel Xeon 6975P-C).", "Our DFT code, r²SCAN single point with band energies, 3 runs (10 atoms, 48 k-points): from 9 s (bands at 10 k-points) to 17 s (bands at 31 k-points) on 4 vCPUs (Intel Xeon), summing to 42 s.", "Our DFT code, r²SCAN DFPT Γ-point phonons, permittivity and Born charges with their ground state (10 atoms, 96 k-points, 324-point k-mesh for the density and further k-points of its own for the field's response): 1.9 min on 16 vCPUs (AMD EPYC).", "pydefect, finite-size charge corrections: 4 s on 4 vCPUs (AMD EPYC)."]}}